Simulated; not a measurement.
{"formula": "CdCr2S4", "space_group": "Fd-3m", "property": "the gap and the moments in a hybrid functional", "method": {"name": "a hybrid functional, starting from the crystal as relaxed in r²SCAN", "program": "dft", "settings": {"hybrid": "r2SCAN0"}, "run_in": "r²SCAN0", "as_run": ["The DFT code calculated the crystal as relaxed in r²SCAN, with no atom moved and in its magnetic order, in r²SCAN0, which has 25% exact exchange at every range, with the rest of exchange and correlation from r²SCAN."], "in_general": "Bands and any moments are made self-consistent in the hybrid from the ground state's magnetic order, with atoms held and without spin–orbit coupling. The less a crystal screens, the more exact exchange it needs. In our tests against 125 nonmagnetic solids' measured gaps, HSE06 was mostly nearer where PBE0 gave under 5 eV, which averaged 0.5 too wide. PBE0 was nearer above. Beyond 6.5 eV both fell short. The DFT code gives the levels and the moments, and our own scripts find the band edges among them."}, "notes": ["The DFT code calculated the crystal as relaxed in r²SCAN, with no atom moved and in its magnetic order, in r²SCAN0, which has 25% exact exchange at every range, with the rest of exchange and correlation from r²SCAN."], "values": {"band_gap_by_r²SCAN0_in_eV": 3.01}, "structure": {"origin_choice": 2, "cell": {"a": 10.284}, "sites": [["Cd", "8a", 0.125, 0.125, 0.125], ["Cr", "16d", 0.5, 0.5, 0.5], ["S", "32e", 0.2652, 0.2652, 0.2652]], "relaxed_in": "r²SCAN", "starting_structure": "a measured one from the Crystallography Open Database"}, "notes_on_the_results": {"notes": ["Band gap (r²SCAN0): 3.01 eV, from the top of the valence bands at Γ in the majority spin to the bottom of the conduction bands at Γ in the other. The least direct gap within one spin is 3.18 eV, at Γ. r²SCAN's own gap is 1.31 eV, from a point near k = (0.33, 0.33, 0) to Γ, and its least direct gap within one spin is 1.43 eV. Here k is in the reciprocal axes of the conventional cell.", "Moments in r²SCAN0: Cr 2.90 (2.81 before) μB, with a net moment of 6.00 μB per formula unit."]}, "run_times": {"this_calculation": ["r²SCAN0 single point with band energies (14 atoms, 3×3×3 k-mesh, bands at 5 k-points, spin-polarised): 1.7 min on 16 vCPUs (Intel Xeon)."]}}